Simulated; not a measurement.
{"formula": "ScMgZr", "space_group": "P4/nmm", "property": "optical response and colour of a metal", "method": {"name": "r²SCAN", "program": "dft", "known_error": "In our tests on 21 metals, its reflectance near 633 nm missed the measured one by 4 percentage points in the median, but by 19 to 28 in copper, TiN and AuAl₂, and in an earlier test by 38 in VN."}, "notes": ["The spectrum is that of independent particles, without local fields or spin–orbit coupling. The free electrons' damping isn't calculated, but taken as 0.1 eV. The transitions between bands are smeared by 0.1 eV, and their lifetimes, which would smooth peaks and dips, are left out.", "A reflectance is a flat surface's at normal incidence, and the colour is that of its mirror reflection in daylight. They and ε are means over polarisations. The film is free-standing and has that mean ε, and the sunlight is AM1.5G. The sphere is far smaller than the wavelength, and a value for a range is a mean over photon energy. The dip is the lowest clear local minimum from 390 to 750 nm, and its place is only rough.", "The lowest plasmon is taken as the first energy at which ε₁ rises through zero with an ε₂ under 2, or under 5 if that zero is sharp. The strongest peak of energy loss can lie far higher. Over 8 eV ε₁ often grazes zero, so the plasmon can be many eV wide, and another zero could have counted. Its energy hasn't been tested against measurement."], "caution": "The crystal's structure or ground state is in some doubt; see the notes after the results.", "structure": {"origin_choice": 2, "cell": {"a": 3.229, "c": 13.478}, "sites": [["Sc", "2c", 0.25, 0.25, 0.0952], ["Mg", "2c", 0.25, 0.25, 0.4214], ["Zr", "2c", 0.25, 0.25, 0.7454]], "relaxed_in": "r²SCAN", "starting_structure": "a calculated one from the Alexandria database"}, "values": {"unscreened_plasma_energy_of_free_electrons_eV": 2.98, "least_unscreened_plasma_energy_over_polarisations_eV": 1.99, "polarisation_of_plasmon_and_onset": "across c", "lowest_plasmon_eV": 13.85, "interband_onset_eV": null, "reflectance_percent": {"450 nm": 56, "550 nm": 60, "633 nm": 59, "650 nm": 59}, "permittivity_at_633_nm": {"ε1": -3.7, "ε2": 22}, "dip_in_reflectance": {"wavelength_nm": 440, "reflectance_percent": 55}, "interband_ε2": {"0.5 eV": 44, "0.75 eV": 56, "1 eV": 44, "1.25 eV": 36, "1.5 eV": 31, "2 eV": 22, "3 eV": 15, "5 eV": 3.6}, "plasmonic_quality_−ε1/ε2_at_633_nm": 0.17, "colour_CIELAB": {"L*": 81, "a*": -2, "b*": 3, "C*": 3}, "sunlight_absorbed_by_an_opaque_piece_percent": 39, "daylight_through_a_10_nm_film_percent": 21, "width_of_hyperbolic_range_eV": 0.0, "absorption_of_a_small_sphere_in_water_um2_per_um3": {"400 to 700 nm": 15, "700 to 1350 nm": 4.4}, "mean_interband_ε2_from_800_to_2500_nm": 43}, "ground_state": {"method": "r²SCAN", "program": "dft", "energy_above_hull_meV_per_atom": 40, "magnetic_order": "none"}, "notes_on_the_results": {"notes": ["The free electrons' plasma energy is 2.98 eV (3.4 across c and 2.0 along c). The plasmon is given for light polarised across c, where the crystal conducts best. That polarisation's ε₁ first rises through zero at 0.46 eV, but with an ε₂ of 56 that is too damped to count as a plasmon. The lowest zero that is sharp, or has little loss, is the plasmon at 13.85 eV.", "Up to 8 eV, the mean ε₂ of the transitions between bands has local peaks of 56 at 0.8 eV and 4.3 at 6.7 eV. For light polarised across c, the ε₂ of the transitions between bands is already over 1 at 0.3 eV, the lowest energy that is looked at, so no onset is given. A clear window, in which it stays under 1 just above the plasmon, is looked for only where the plasmon lies under 5 eV.", "At 633 nm, depending on the polarisation, it reflects 60% across c and 56% along c, a contrast of 4 points.", "The absorption of a small sphere of it in water has no strong, clear peak between 0.5 and 5 eV, but rises to 144 μm² per μm³ by 5 eV. The sphere's plasmon needs ε₁ near −3.5 and a small ε₂.", "From 1.07 eV to 1.34 eV, ε₁ is negative for one polarisation and positive for another, and that is the widest of several such stretches. But to count as hyperbolic it has to be larger in size than ε₂ in both, and no such range is 0.05 eV wide. Within that stretch it comes nearest at 1.14 eV, where ε is 2.6 + 35i across c and −3.2 + 43i along c.", "The remaining notes are on the crystal's structure and ground state.", "Another structure of this formula, one from Alexandria in space group I4mm, lies 32 meV per atom below the crystal."]}, "run_times": {"this_property": ["r²SCAN single point with independent-particle optics (6 atoms, 400 k-points, 94 bands, k·p interpolation between the k-points): 83 s on 4 vCPUs (Intel Xeon)."]}}